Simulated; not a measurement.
{"formula": "ScRhPt6", "space_group": "P4/mmm", "property": "optical response and colour of a metal", "method": {"name": "r²SCAN", "program": "dft", "known_error": "In our tests on 21 metals, its reflectance near 633 nm missed the measured one by 4 percentage points in the median, but by 19 to 28 in copper, TiN and AuAl₂, and in an earlier test by 38 in VN."}, "notes": ["The spectrum is that of independent particles, without local fields or spin–orbit coupling. The free electrons' damping isn't calculated, but taken as 0.1 eV. The transitions between bands are smeared by 0.1 eV, and their lifetimes, which would smooth peaks and dips, are left out.", "A reflectance is a flat surface's at normal incidence, and the colour is that of its mirror reflection in daylight. They and ε are means over polarisations. The film is free-standing and has that mean ε, and the sunlight is AM1.5G. The sphere is far smaller than the wavelength, and a value for a range is a mean over photon energy. The dip is the lowest clear local minimum from 390 to 750 nm, and its place is only rough.", "These are the figures of the magnetic order that is given, and can change much with that order. The plasma energy and colour can be far off if the moments are false.", "The lowest plasmon is taken as the first energy at which ε₁ rises through zero with an ε₂ under 2, or under 5 if that zero is sharp.", "The remaining notes are on the crystal's structure and ground state.", "The magnetic orders were compared without spin–orbit coupling, which is strong on Rh, and can change which is lowest.", "r²SCAN can give a metal moments that are too large, or that the real one lacks, and can choose the wrong order."], "structure": {"cell": {"a": 5.564, "c": 3.988}, "sites": [["Sc", "1a", 0, 0, 0], ["Rh", "1c", 0.5, 0.5, 0], ["Pt", "2f", 0, 0.5, 0], ["Pt", "4k", 0.2529, 0.2529, 0.5]], "relaxed_in": "r²SCAN", "starting_structure": "a calculated one from the Alexandria database"}, "values": {"unscreened_plasma_energy_of_free_electrons_eV": 5.03, "least_unscreened_plasma_energy_over_polarisations_eV": 4.81, "polarisation_of_plasmon_and_onset": "none, as they are those of the mean ε", "lowest_plasmon_eV": null, "interband_onset_eV": null, "reflectance_percent": {"450 nm": 64, "550 nm": 65, "633 nm": 61, "650 nm": 61}, "permittivity_at_633_nm": {"ε1": -0.91, "ε2": 29}, "dip_in_reflectance": {"wavelength_nm": 630, "reflectance_percent": 61}, "interband_ε2": {"0.5 eV": 101, "0.75 eV": 73, "1 eV": 52, "1.25 eV": 37, "1.5 eV": 33, "2 eV": 30, "3 eV": 16, "5 eV": 7.7}, "plasmonic_quality_−ε1/ε2_at_633_nm": 0.03, "colour_CIELAB": {"L*": 84, "a*": -3, "b*": 0, "C*": 3}, "sunlight_absorbed_by_an_opaque_piece_percent": 32, "daylight_through_a_10_nm_film_percent": 13, "width_of_hyperbolic_range_eV": 0.0, "absorption_of_a_small_sphere_in_water_um2_per_um3": {"400 to 700 nm": 11, "700 to 1350 nm": 3.8}, "mean_interband_ε2_from_800_to_2500_nm": 57}, "ground_state": {"method": "r²SCAN", "program": "dft", "energy_above_hull_meV_per_atom": 47, "magnetic_order": "ferromagnetic"}, "notes_on_the_results": {"notes": ["The free electrons' plasma energy is 5.03 eV (5.1 across c and 4.8 along c). The mean ε₁ first rises through zero at 8.67 eV, but with an ε₂ of 3.2 that is too damped to count as a plasmon. With such a loss a zero counts only if its width is under a fifth of its energy, and this one's width is 2.33 eV. The mean ε has no plasmon up to 24 eV.", "The mean ε₂ of the transitions between bands is already over 1 at 0.3 eV, the lowest energy that is looked at, so no onset is given.", "At 633 nm, by axis, ε is −4.3 + 25i across c and 5.9 + 37i along c.", "The absorption of a small sphere of it in water has no strong, clear peak between 0.5 and 5 eV, but rises to 70 μm² per μm³ by 5 eV. The sphere's plasmon needs ε₁ near −3.5 and a small ε₂.", "From 1.78 eV to 2.07 eV, ε₁ is negative for one polarisation and positive for another. But to count as hyperbolic it has to be larger in size than ε₂ in both, and no such range is 0.05 eV wide. Within that stretch it comes nearest at 1.96 eV, where ε is −4.3 + 25i across c and 5.9 + 37i along c."]}, "run_times": {"this_property": ["r²SCAN single point with independent-particle optics (8 atoms, 700 k-points, 175-point k-mesh for the optics, 149 bands, k·p interpolation between the k-points, spin-polarised): 3.6 min on 4 vCPUs (Intel Xeon)."]}}